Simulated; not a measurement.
{"formula": "TaMoS4", "space_group": "Cm", "property": "magnetic ground state among collinear orders", "method": {"name": "r²SCAN+rVV10", "program": "dft", "known_error": "On insulators without a U in our tests, it told rightly whether a magnet has a net moment or is an antiferromagnet in 124 of 135, missed measured ordered moments by 0.4 μB on average, and gave an order to 9 of 22 that really have none. Its competing phases and elements may have used any of our builds. Put on one zero, their energies agreed within 0.13 meV per atom in nine of ten, but about one magnetic run in fifty ended in another state."}, "notes": ["The moments are spins alone, and a site's is that within a sphere whose radius is about 0.4 of its atom's shortest bond.", "The values with spin–orbit coupling rest on a further run, with no atom moved and the spins started along c. All the others leave it out.", "With spin–orbit coupling a gap in r²SCAN+rVV10 is usually too narrow, so it needn't be nearer the real one than the gap without."], "caution": "Some of these results are doubtful; see the notes after them.", "values": {"magnetic_order": "antiferromagnetic", "kind_of_order_is_decided_in_this_method": true, "net_moment_μB_per_formula_unit": 0.0, "site_moments_μB": {"Mo": [0.24, -0.24]}, "with_spin_orbit": {"sizes_of_spin_moments_μB": {"Mo": 0.26}}, "without_it_on_the_same_k_points": {"sizes_of_spin_moments_μB": {"Mo": 0.27}}, "list_of_orders": [{"order": "the ground state's order (spins opposed in all of the Mo–Mo pairs at 3.26 Å)", "energy_meV_per_magnetic_atom": -10.8}, {"order": "no moments", "energy_meV_per_magnetic_atom": 0}]}, "structure": {"cell": {"a": 12.321, "b": 3.263, "c": 5.657, "beta": 98.88}, "sites": [["Ta", "2a", 0, 0, 0], ["Mo", "2a", 0.5001, 0, 0.4912], ["S", "2a", 0.1255, 0, 0.7007], ["S", "2a", 0.372, 0, 0.121], ["S", "2a", 0.6284, 0, 0.2073], ["S", "2a", 0.875, 0, 0.6165]], "relaxed_in": "r²SCAN+rVV10", "starting_structure": "a calculated one from the Alexandria database"}, "ground_state": {"method": "r²SCAN+rVV10", "program": "dft", "energy_above_hull_meV_per_atom": 9}, "notes_on_the_results": {"notes": ["By their coarse meshes of k-points, the list's energies can be several meV off.", "Spins are opposed in all of the Mo–Mo pairs at 3.26 Å. The spins form alternating (1 1 −1) layers, 2.8 Å apart.", "This is the lowest state found from 12 collinear starts. The list's distances and energies, per Mo, are from rougher runs with fewer k-points, on the structure relaxed from parallel spins. With the two compared states relaxed and with the full k-points, this state lies 11.3 meV per Mo below the state without moments.", "In r²SCAN+rVV10, a gap as narrow as this crystal's is often half the real one, or less."]}}